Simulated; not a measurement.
{"material": "amorphous Ge₃₀Te₄₃Se₂₇", "nominal_atomic_percent": {"Ge": 30.0, "Se": 27.0, "Te": 43.0}, "how_its_cells_were_made": "A learned potential (a NEP) cooled 6 melts of about 100 atoms (starting temperature 1200 K) at 0.7 K/ps, under 0.3 GPa, and another, PET-MAD, annealed them. VASP, in r²SCAN+rVV10 without spin, then relaxed each glass's atoms and volume at 0 K. The melts were cooled under a load, which was chosen to bring six trial glasses near their measured densities. So fast a quench leaves more disorder than a real glass has, and the composition may really crystallise or unmix.", "cell": "Number 2 of 6. One cell's values scatter about the glass's.", "atoms_in_the_cell": {"Ge": 30, "Se": 27, "Te": 43}, "structure": {"method": "A learned potential's quench, last relaxed in r²SCAN+rVV10 by our DFT code.", "cubic_cell_side_angstrom": 14.739, "positions_angstrom": {"Ge": [[14.65, 5.42, 3.04], [13.78, 12.41, 0.79], [9.12, 3.62, 6.65], [6.78, 2.78, 0.34], [3.19, 6.09, 1.34], [13.07, 2.06, 8.84], [13.14, 0.28, 10.68], [7.75, 9.75, 4.55], [10.7, 10.17, 5.5], [1.05, 10.74, 4.93], [10.76, 11.16, 13.84], [13.73, 4.62, 9.3], [3.83, 3.89, 13.15], [4.25, 3.93, 8.93], [9.43, 1.49, 2.15], [4.71, 0.19, 11.76], [5.71, 12.33, 8.57], [14.0, 3.21, 5.95], [12.0, 5.44, 0.13], [10.32, 5.9, 9.26], [9.32, 13.16, 11.14], [13.01, 12.59, 4.32], [4.72, 8.08, 3.97], [0.61, 13.19, 12.26], [4.39, 11.65, 3.17], [9.3, 2.13, 10.31], [8.42, 3.18, 3.61], [5.86, 14.11, 1.89], [4.76, 0.75, 7.72], [13.16, 7.47, 6.47]], "Se": [[8.46, 10.83, 14.31], [11.64, 8.12, 4.79], [14.5, 11.28, 13.53], [10.07, 4.57, 4.71], [5.76, 10.96, 5.04], [14.34, 0.57, 12.73], [5.92, 2.23, 9.23], [2.94, 1.96, 12.08], [12.05, 5.46, 7.51], [3.19, 3.77, 0.69], [2.51, 10.24, 2.99], [7.55, 2.2, 5.61], [5.23, 0.93, 0.22], [10.41, 8.12, 10.09], [4.12, 14.0, 3.58], [0.88, 4.48, 7.61], [12.33, 5.72, 2.52], [6.05, 13.88, 6.6], [14.41, 13.06, 10.04], [6.48, 3.93, 2.43], [3.58, 5.85, 3.65], [12.33, 11.65, 6.46], [8.71, 9.89, 6.76], [14.41, 1.05, 7.15], [10.75, 0.43, 11.58], [9.01, 2.05, 14.65], [5.49, 11.87, 1.08]], "Te": [[11.03, 11.24, 11.28], [5.31, 11.01, 11.77], [11.9, 8.97, 14.69], [2.66, 5.93, 12.04], [0.74, 13.56, 4.46], [8.31, 7.7, 11.48], [2.89, 9.58, 11.52], [1.91, 2.81, 9.44], [8.03, 13.71, 8.97], [14.59, 4.27, 12.43], [12.77, 3.04, 14.22], [8.01, 5.32, 8.25], [6.79, 9.54, 9.99], [9.4, 5.68, 0.12], [9.55, 8.1, 1.52], [2.69, 11.2, 7.03], [2.63, 9.46, 14.27], [13.22, 10.59, 2.58], [7.43, 7.32, 3.75], [8.22, 14.04, 2.94], [3.02, 13.25, 13.24], [2.79, 8.53, 7.71], [4.78, 6.11, 10.29], [11.99, 1.52, 2.63], [7.83, 13.11, 13.32], [1.1, 13.77, 1.65], [4.77, 7.84, 0.22], [4.31, 4.57, 6.42], [13.19, 6.78, 12.83], [0.69, 2.97, 3.64], [3.38, 1.94, 5.9], [11.39, 14.58, 4.72], [10.9, 4.22, 11.13], [0.61, 6.87, 5.19], [6.39, 4.2, 12.93], [0.02, 7.26, 10.01], [10.56, 1.66, 7.9], [3.53, 13.94, 9.46], [5.23, 7.63, 6.68], [0.79, 6.97, 1.11], [9.71, 10.91, 3.21], [13.51, 9.15, 8.43], [11.45, 13.43, 0.23]]}}, "density": {"method": "The volume that VASP's r²SCAN+rVV10 gave after the learned potential's quench.", "known_error": "It was about 4% under the measured density in 32 chalcogenide glasses and films.", "g_per_cm3": 5.08}, "thermal_conductivity": {"method": "Calculated by the harmonic theory of Allen and Feldman, in r²SCAN+rVV10 without spin, by our plane-wave PAW DFT code. That relaxed the cell's atoms again at its volume, to 0.003 eV/Å, and found its force constants by perturbation theory, at 300 eV and Γ. They were interpolated to 4×4×4 wavevectors. The long-ranged forces of the Born charges are left out in this cell, where the filled and empty levels at that k-point, which may be a defect's, lie within 0.5 eV, and the levels there are smeared by 0.05 eV. A mode's diffusivity sums its couplings to the others by the heat flux, and we gave that sum's delta function a Gaussian's standard deviation of 0.32 meV, which is four spacings of the lower half of the modes. The modes have Bose–Einstein statistics, and the structure is frozen at every temperature. Anharmonicity, the long free paths of sound waves, any electrons' heat and a film's interfaces are left out.", "known_error": "It usually reads low, and it failed its check on changes. For about 35 chalcogenide glasses and films at room temperature, it gave a median of about 0.75 of the measured value, and 0.6 to 1.15 for eight in ten. Most bulk selenides read about 0.7, as did Ge₂Sb₂Te₅, the best-measured film, while one laboratory's films and two Te-rich glasses mostly read high. It followed the changes among bulk Ge–Ga–Se glasses, but among like tellurides it did worse than assuming none. Other temperatures are unchecked, and many such glasses soften or crystallise below 600 K.", "at_300_k_w_per_m_k": 0.136, "along_x_y_and_z_at_300_k_w_per_m_k": [0.14, 0.127, 0.141], "by_temperature_w_per_m_k": {"100 K": 0.127, "150 K": 0.132, "200 K": 0.134, "250 K": 0.135, "300 K": 0.136, "400 K": 0.137, "500 K": 0.137, "600 K": 0.137}}, "run_times": ["r²SCAN+rVV10 relaxation, perturbation theory and Allen–Feldman sums in our DFT code (100 atoms): 1,024 s on 16 vCPUs (AMD EPYC)."]}